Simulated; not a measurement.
{"formula": "Sc4CoPd3", "space_group": "P4/mmm", "property": "magnetic moments under pressure", "method": {"name": "r²SCAN, from cells of slightly less and more volume with the shape and atoms relaxed, at 0 K", "program": "dft", "known_error": "In our tests of r²SCAN on three strongly magnetic metals, the net moment's fall with pressure was within 12% of the measured one in two of them, but three times too small in YFe₂, and in 29 crystals whose d ln m/d ln V was 1 or more, another meta-GGA found no magnetic order in half, and typically differed by a factor of two in the rest."}, "notes": ["The remaining notes are on the crystal's structure and ground state.", "r²SCAN puts the magnetic metals Cr, Fe and Co too low in energy beside many of their compounds, so one that has been made can seem unstable, most of all where that element is among its competing phases.", "r²SCAN can give a metal moments that are too large, or that the real one lacks, and can choose the wrong order."], "structure": {"cell": {"a": 3.265, "c": 13.005}, "sites": [["Sc", "2g", 0, 0, 0.1166], ["Sc", "2g", 0, 0, 0.3723], ["Co", "1c", 0.5, 0.5, 0], ["Pd", "1d", 0.5, 0.5, 0.5], ["Pd", "2h", 0.5, 0.5, 0.2487]], "relaxed_in": "r²SCAN", "starting_structure": "a calculated one from the Alexandria database"}, "values": {"log_moment_slope_with_log_volume": 1.35, "hydrostatic_bulk_modulus_GPa": 115}, "ground_state": {"method": "r²SCAN", "program": "dft", "energy_above_hull_meV_per_atom": 7, "magnetic_order": "antiferromagnetic"}, "notes_on_the_results": {"notes": ["With 2% less and more volume (steps of 0.02 in ln V), and the shape and atoms relaxed, in the same magnetic order, the pressure changes by +2.40 and −2.20 GPa, which is a bulk modulus of 115 GPa. Each 1% of volume changes a by 0.36% and c by 0.28%.", "The integral of the spin density's size, which is 0.31 μB per atom, changes by −2.79% when squeezed and by +2.61% when stretched, so d ln m/d ln V is 1.35."]}, "run_times": {"this_property": ["r²SCAN relaxation in a fixed cell, 7 runs (16 atoms, 324 k-points, spin-polarised): from 25 s (2 steps) to 83 s (4 steps) on 16 vCPUs (AMD EPYC), summing to 6.3 min."]}}